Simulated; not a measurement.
{"formula": "La2RhPtIn4", "space_group": "Amm2", "property": "electric field gradients and quadrupole couplings", "method": {"name": "r²SCAN", "program": "dft", "known_error": "These runs use's own PAW data, which differ from the ground state's."}, "notes": ["The gradients are for atoms at rest. Vzz is the tensor's principal value of largest size. A coupling is the size of eQVzz/h, for the isotope's tabulated quadrupole moment Q (Stone, IAEA, INDC(NDS)-0833, 2021). A site's number counts its element's sites in the structure's order.", "Spin–orbit coupling is left out, which can move the gradients at and beside Pt and In. In our tests it moved some heavy elements' by next to nothing, and Bi's in Bi₂Se₃ by over half.", "We haven't compared a gradient at Pt with measurement, so the known error doesn't cover it."], "caution": "Some of these results are doubtful; see the notes after them.", "structure": {"cell": {"a": 7.845, "b": 4.576, "c": 10.491}, "sites": [["La", "2a", 0, 0, 0], ["La", "2b", 0.5, 0, 0.1341], ["Rh", "2a", 0, 0, 0.2662], ["Pt", "2b", 0.5, 0, 0.8499], ["In", "4c", 0.1967, 0, 0.71], ["In", "4c", 0.2983, 0, 0.4174]], "relaxed_in": "r²SCAN", "starting_structure": "a calculated one from the Open Quantum Materials Database"}, "values": {"sites": {"La1": {"Vzz_1e21_V_per_m2": 7.93, "asymmetry": 0.05, "isotope": "139La", "quadrupole_coupling_size_MHz": 39.5, "highest_NQR_line_MHz": 8.46}, "La2": {"Vzz_1e21_V_per_m2": 13.0, "asymmetry": 0.46, "isotope": "139La", "quadrupole_coupling_size_MHz": 64.9, "highest_NQR_line_MHz": 13.6}, "Rh": {"Vzz_1e21_V_per_m2": 12.2, "asymmetry": 0.39}, "Pt": {"Vzz_1e21_V_per_m2": -13.3, "asymmetry": 0.95, "Vzz_axis": "along b"}, "In1": {"Vzz_1e21_V_per_m2": 9.74, "asymmetry": 0.01, "isotope": "115In", "quadrupole_coupling_size_MHz": 182, "highest_NQR_line_MHz": 30.3}, "In2": {"Vzz_1e21_V_per_m2": 6.31, "asymmetry": 0.19, "isotope": "115In", "quadrupole_coupling_size_MHz": 118, "highest_NQR_line_MHz": 19.6}}}, "ground_state": {"method": "r²SCAN", "program": "dft", "energy_above_hull_meV_per_atom": 16, "magnetic_order": "none"}, "notes_on_the_results": {"notes": ["By Löwdin's projections in the DFT code, Pt's d orbitals hold 9.01 electrons, and dxy + dx²−y² − (dxz + dyz)/2 − dz² is −0.04, with z along the axis of Vzz. These counts move charge from anions to cations, so they compare only between sites with like neighbours, and to about 0.03 electron. A positive imbalance makes Vzz more positive, but uneven p orbitals, which aren't counted, often outweigh it.", "The gradient at Pt is what is left of large parts that cancel.", "At La1, La2, Rh, In1 and In2, a coarser mesh of k-points may change the gradient by up to a quarter, or by 0.04 × 10²¹ V/m² where it is small.", "Where the asymmetry is near 1, Vzz's sign and axis say little."]}, "run_times": {"this_property": ["r²SCAN single point with electric field gradients (8 atoms, 2,240 k-points): 2.4 min on 4 vCPUs (Intel Xeon).", "r²SCAN single point with electric field gradients on a coarser k-mesh as a check (8 atoms, 960 k-points): 64 s on 4 vCPUs (Intel Xeon).", "r²SCAN single point (8 atoms, 540 k-points): 55 s on 4 vCPUs (AMD EPYC).", "Together these used 17 vCPU-minutes."]}}